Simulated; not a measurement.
{"formula": "SrFeNiP2", "space_group": "I-4m2", "property": "Bader charges", "method": {"name": "r²SCAN, with Bader's analysis of the density", "program": "our DFT code", "known_error": "In our tests on over 100 crystals, our DFT code's and VASP's mean charges of an element differed by 0.01 e in the median, and by about 0.3 e at most, in perchlorates, where our DFT code's match a calculation with all the electrons."}, "notes": ["A Bader charge is not an oxidation state: in a salt it's usually smaller, and in an alloy it also counts how the atoms share the space.", "Our own script averages the atoms' charges, and gives any maximum of the density on a bond between two like atoms of a non-metal or metalloid to those atoms.", "Electrons between the atoms, as in an electride, count as an atom's unless the density has a maximum there.", "The remaining notes are on the crystal's structure and ground state.", "r²SCAN can give a metal moments that are too large, or that the real one lacks, and can choose the wrong order."], "values": {"mean_charges_e": {"Sr": 1.43, "Fe": 0.49, "Ni": 0.05, "P": -0.99}, "mean_basin_volumes_Å3": {"Sr": 18.3, "Fe": 11.6, "Ni": 12.4, "P": 21.8}}, "structure": {"cell": {"a": 3.858, "c": 11.53}, "sites": [["Sr", "2a", 0, 0, 0], ["Fe", "2c", 0, 0.5, 0.25], ["Ni", "2d", 0, 0.5, 0.75], ["P", "4e", 0, 0, 0.3496]], "relaxed_in": "r²SCAN", "starting_structure": "a calculated one from the Alexandria database"}, "ground_state": {"method": "r²SCAN", "program": "our DFT code", "energy_above_hull_meV_per_atom": 0, "magnetic_order": "antiferromagnetic"}, "run_times": {"this_property": ["Our DFT code, r²SCAN single point with Bader charges (10 atoms, 640 k-points, spin-polarised): 37 s on 16 vCPUs (AMD EPYC)."]}}